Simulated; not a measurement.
{"formula": "Sc10Sn3Bi3", "space_group": "P-62m", "property": "magnetic moments under pressure", "method": {"name": "r²SCAN, from cells of slightly less and more volume with the shape and atoms relaxed, at 0 K", "program": "dft", "known_error": "In our tests of r²SCAN on three strongly magnetic metals, the net moment's fall with pressure was within 12% of the measured one in two of them, but three times too small in YFe₂, and in 29 crystals whose d ln m/d ln V was 1 or more, another meta-GGA found no magnetic order in half, and typically differed by a factor of two in the rest."}, "notes": ["The values leave out spin–orbit coupling."], "caution": "The crystal's structure or ground state is in some doubt; see the notes after the results.", "structure": {"cell": {"a": 8.535, "c": 6.054}, "sites": [["Sc", "3f", 0.2408, 0, 0], ["Sc", "3g", 0.7612, 0, 0.5], ["Sc", "4h", "1/3", "2/3", 0.2439], ["Sn", "3f", 0.6116, 0, 0], ["Bi", "3g", 0.3916, 0, 0.5]], "relaxed_in": "r²SCAN", "starting_structure": "a calculated one from the Alexandria database"}, "values": {"log_moment_slope_with_log_volume": 3.01, "hydrostatic_bulk_modulus_GPa": 72.0}, "ground_state": {"method": "r²SCAN", "program": "dft", "energy_above_hull_meV_per_atom": 6, "magnetic_order": "ferromagnetic"}, "notes_on_the_results": {"notes": ["With 2% less and more volume (steps of 0.02 in ln V), and the shape and atoms relaxed, in the same magnetic order, the pressure changes by +1.50 and −1.38 GPa, which is a bulk modulus of 72.0 GPa. Each 1% of volume changes a by 0.29% and c by 0.42%.", "The integral of the spin density's size, which is 0.30 μB per atom, changes by −6.44% when squeezed and by +5.61% when stretched, so d ln m/d ln V is 3.01. The net moment changes by −0.243 and +0.209 μB per formula unit.", "The remaining notes are on the crystal's structure and ground state.", "DFT often gives a metal weak moments that the real one lacks, so this one's may not be real."]}, "run_times": {"this_property": ["r²SCAN relaxation in a fixed cell, 5 runs (16 atoms, 288 k-points, spin-polarised): from 48 s (1 step) to 3.0 min (3 steps) on 16 vCPUs (Intel Xeon), summing to 9.8 min."]}}